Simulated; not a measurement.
{"material": "Pm-3m LiTl(100) on Fd-3m ZrMo₂(100)", "family": "joints between two conductors", "design": {"substrate": "ZrMo2", "film": "LiTl", "fit": 1}, "method": "One abrupt interface between two stoichiometric slabs in vacuum, at 0 K, with the film strained to the substrate. Indices are on the axes of each space group's standard setting. Each crystal was relaxed beforehand in r²SCAN+rVV10 in VASP. The learned potential PET-MAD ranked its faces and endings, and with D3 chose the arrangement, and but for magnetic metals and some other magnets set the film's thinning and inner displacements and each slab's far face, which DFT holds as they are. r²SCAN+rVV10 in our DFT code (PAW, 480 eV, dipole correction) relaxed up to 6 Å on each side of the interface, and the same atoms of each slab alone, for up to three pairs of endings. The values are those of the pair with the highest work of separation less the cost of its two cuts, which is the potential's less what the bare slabs gain in DFT.", "check_against_measurements": {"summary": "The works were compared with published values for 30 pairs. The 6 pairs of solid elements, whose values rest on estimated surface energies, were 0.27 J/m² off (root mean square), but the 24 of a metal on a carbide, nitride or boride, mostly measured as liquid drops and then raised by 28% (the median by which the solid metals' calculated surface energies exceed their liquids' measured surface tensions), were 1.3 J/m² too high on average, and their differences hardly beat predicting none (1.15 against 1.26 J/m²). The work functions of 41 faces, nearly all of elements, were 0.31 eV off, and 0.11 eV too low on average. Works between other compounds, and the distance, are unchecked. About a fifth of the library was added after this comparison: most of its magnets, ordered alloys and semimetals, every crystal of over 24 atoms, and those with Pr, Nd or a noble gas.", "properties": {"work of separation": {"bar": "missed, with an error in a change of 1.18 J/m², against a bar of 0.45 and 1.44 for predicting no change", "least_change_taken_as_resolved": "1.45 J/m²"}, "contact potential": {"bar": "missed, with an error in a change of 0.41 eV, against a bar of 0.30 and 0.82 for predicting no change", "least_change_taken_as_resolved": "0.45 eV"}}}, "warnings": ["Nothing tests how far the two crystals would react in time, or whether this interface could be grown. Other faces, endings or oxygen contents can give very different values."], "caution": "Some of these results are doubtful; see the notes after them.", "substrate": {"formula": "ZrMo2", "space_group": "Fd-3m", "lattice_lengths_A": [7.587, 7.587, 7.587], "face": "(100)", "cells_in_the_ending": 1, "outer_planes_before_relaxing": "Mo₂, Zr at 0.9 Å, Mo₂ at 1.9 Å, Zr at 2.8 Å", "on_the_relaxed_bare_face": "each element's outermost atom lies at a depth of 0.0 Å for Mo and 0.8 Å for Zr", "bare_work_function_eV": 3.93}, "film": {"formula": "LiTl", "space_group": "Pm-3m", "lattice_lengths_A": [3.43, 3.43, 3.43], "face": "(100)", "cells_in_the_ending": 1, "outer_planes_before_relaxing": "Tl, Li at 1.7 Å", "on_the_relaxed_bare_face": "each element's outermost atom lies at a depth of 0.0 Å for Tl and 1.9 Å for Li", "note": "The lattice lengths are the unstrained crystal's, and the bare levels the strained film's.", "bare_work_function_eV": 3.97}, "fit": "5 cells of LiTl(100) on 2 of ZrMo₂(100), with [02-1] along [001], in 57.6 Å² and 82 atoms; the film is strained by −1.1% and −1.1% in the plane and +1.4% along its normal", "values": {"work_of_separation_J_per_m2": 2.84, "shortest_distance_across_A": 2.8, "contact_potential_eV": 0.04}, "standard_errors": {"work_of_separation_J_per_m2": 0.04, "contact_potential_eV": 0.2, "shortest_distance_across_A": 0.02}, "definitions": {"work_of_separation_J_per_m2": "The energy to part the interface into two relaxed slabs, with the film still strained.", "shortest_distance_across_A": "The shortest distance between an atom of the substrate and one of the film.", "contact_potential_eV": "The film's work function less the substrate's, on the bare faces that join.", "standard_errors": "Rough allowances for tied endings, a field in a slab, charge in r²SCAN's bands or a semimetal's gap on the k-mesh. They aren't statistical, and leave out the method's own error."}, "search": ["the learned potential PET-MAD, with D3's dispersion, relaxed 32 placings of 4 pairs of endings, and has a work of separation of 2.69 J/m² for this one", "ZrMo₂ ends, before relaxing and in one cell of its face, in Mo₂, Zr at 0.9 Å, Mo₂ at 1.9 Å, Zr at 2.8 Å", "LiTl ends, before relaxing and in one cell of its face, in Tl, Li at 1.7 Å"], "other_endings": ["in the same DFT with ZrMo₂ ending in Zr, Mo₂ at 0.9 Å, Zr at 1.9 Å, Mo₂ at 2.8 Å, which ranks 0.06 J/m² behind: contact potential +0.44 eV and work of separation 2.77 J/m², with a bare work function of 3.53 eV for ZrMo₂ and Tl–Mo nearest across (its joined cell's furthest atom, of Tl, moved 1.70 Å; less sure, for a rearranged joined cell)", "in the same DFT with LiTl ending in Li, Tl at 1.7 Å, which ranks 0.42 J/m² behind: contact potential −0.94 eV and work of separation 2.39 J/m², with a bare work function of 2.99 eV for LiTl and Li–Mo nearest across (its joined cell's furthest atom, of Li, moved 1.51 Å; less sure, for a rearranged joined cell)", "another pair of endings ties with the first, in this ranking or in the potential's alone, so its values could have come first"], "bonding": "shortest distance across 2.80 Å (Tl–Mo, the film's atom first); contacts within 1.17 times their covalent radii and 0.7 Å of both atoms' shortest: Tl–Mo 31.3 per nm² at 2.80–3.38 Å, Li–Mo 3.5 per nm² at 3.05–3.09 Å, Tl–Zr 8.7 per nm² at 3.08–3.48 Å, Li–Zr 1.7 per nm² at 3.32 Å", "structure": {"cell_A": [[5.365, 5.365, 0.0], [-5.365, 5.365, 0.0], [0.0, 0.0, 40.32]], "symbols": "Zr Mo Mo Zr Mo Mo Zr Mo Mo Zr Mo Mo Zr Mo Mo Zr Mo Mo Zr Mo Mo Zr Mo Mo Zr Mo Mo Zr Mo Mo Zr Mo Mo Zr Mo Mo Zr Mo Mo Zr Mo Mo Li Tl Li Tl Li Tl Li Tl Li Tl Li Tl Li Tl Li Tl Li Tl Li Tl Li Tl Li Tl Li Tl Li Tl Li Tl Li Tl Li Tl Li Tl Li Tl Li Tl", "substrate_atoms": 42, "positions_from_the_learned_potential_A": [[0.04, 2.69, 7.25], [-2.68, 6.61, 8.02], [2.7, 4.12, 8.02], [-5.35, 5.36, 8.9], [1.35, 2.68, 9.83], [-1.33, 8.05, 9.82], [-2.68, 5.37, 10.76], [0.0, 4.03, 11.69], [0.0, 1.33, 11.69], [2.68, 2.68, 12.64], [-1.34, 5.36, 13.59], [-4.02, 5.36, 13.59], [-0.0, 2.68, 14.52], [-2.69, 6.7, 15.5], [2.69, 4.02, 15.48], [-0.0, 0.01, 16.42], [1.35, 2.67, 17.34], [-1.33, 8.03, 17.36], [-2.69, 5.36, 18.36], [0.03, 4.06, 19.17], [-0.02, 1.29, 19.23], [0.04, 8.05, 7.25], [2.69, 6.61, 8.02], [-2.66, 4.12, 8.02], [0.01, 5.36, 8.9], [1.35, 8.05, 9.83], [-1.33, 2.68, 9.82], [2.69, 5.37, 10.76], [0.0, 9.39, 11.69], [0.0, 6.7, 11.69], [2.68, 8.05, 12.64], [4.02, 5.36, 13.59], [1.34, 5.36, 13.59], [-0.0, 8.05, 14.52], [2.67, 6.71, 15.48], [-2.69, 4.03, 15.5], [-0.01, 5.36, 16.41], [1.33, 8.06, 17.37], [-1.36, 2.7, 17.34], [2.69, 5.37, 18.24], [-0.02, 9.54, 19.2], [-0.01, 6.56, 19.19], [1.18, 5.78, 33.07], [2.25, 3.64, 31.57], [1.18, 5.78, 29.84], [2.26, 3.63, 28.15], [1.18, 5.78, 26.42], [2.3, 3.77, 24.52], [1.13, 5.91, 22.88], [2.61, 2.83, 20.04], [4.39, 4.71, 33.07], [0.1, 7.93, 31.57], [4.4, 4.71, 29.84], [0.11, 7.92, 28.15], [4.4, 4.71, 26.42], [0.09, 7.99, 24.76], [3.69, 5.41, 21.43], [-0.13, 8.16, 21.74], [0.1, 2.56, 33.07], [-4.19, 5.78, 31.57], [0.11, 2.56, 29.84], [-4.18, 5.78, 28.15], [0.11, 2.56, 26.42], [-4.31, 5.77, 24.7], [0.28, 2.8, 22.24], [-4.17, 5.65, 21.56], [-2.04, 6.85, 33.07], [-0.97, 4.71, 31.57], [-2.04, 6.86, 29.84], [-0.96, 4.71, 28.15], [-2.03, 6.85, 26.42], [-0.86, 4.6, 24.7], [-2.17, 6.85, 23.25], [-1.17, 5.04, 21.47], [-3.12, 3.63, 33.07], [3.32, 6.85, 31.57], [-3.11, 3.64, 29.84], [3.33, 6.85, 28.15], [-3.11, 3.63, 26.42], [3.47, 6.74, 24.47], [-2.97, 3.53, 23.08], [2.7, 7.91, 20.05]], "relaxed_positions_A": [[0.04, 2.69, 7.25], [-2.68, 6.61, 8.02], [2.7, 4.12, 8.02], [-5.35, 5.36, 8.9], [1.35, 2.68, 9.83], [-1.33, 8.05, 9.82], [-2.68, 5.37, 10.76], [0.0, 4.03, 11.69], [0.0, 1.33, 11.69], [2.68, 2.68, 12.64], [-1.34, 5.36, 13.59], [-4.02, 5.36, 13.59], [-0.0, 2.68, 14.53], [-2.68, 6.69, 15.5], [2.69, 4.03, 15.49], [0.01, 0.01, 16.45], [1.36, 2.66, 17.36], [-1.31, 8.03, 17.4], [-2.68, 5.36, 18.38], [0.03, 4.12, 19.22], [-0.01, 1.26, 19.25], [0.04, 8.05, 7.25], [2.69, 6.61, 8.02], [-2.66, 4.12, 8.02], [0.01, 5.36, 8.9], [1.35, 8.05, 9.83], [-1.33, 2.68, 9.82], [2.69, 5.37, 10.76], [0.0, 9.39, 11.69], [0.0, 6.7, 11.69], [2.68, 8.05, 12.64], [4.02, 5.36, 13.59], [1.34, 5.36, 13.59], [0.0, 8.05, 14.54], [2.68, 6.69, 15.49], [-2.68, 4.04, 15.5], [-0.0, 5.36, 16.45], [1.32, 8.06, 17.39], [-1.36, 2.71, 17.37], [2.69, 5.37, 18.27], [-0.04, 9.6, 19.23], [0.03, 6.5, 19.22], [1.15, 5.77, 33.41], [2.22, 3.63, 31.91], [1.16, 5.78, 30.18], [2.23, 3.63, 28.5], [1.16, 5.77, 26.76], [2.25, 3.79, 24.75], [1.07, 5.87, 22.95], [2.61, 2.84, 20.07], [4.37, 4.7, 33.41], [0.08, 7.92, 31.91], [4.38, 4.7, 30.18], [0.09, 7.92, 28.5], [4.38, 4.7, 26.76], [0.04, 7.98, 24.88], [3.59, 5.38, 21.47], [-0.12, 8.12, 21.74], [0.08, 2.55, 33.41], [-4.21, 5.78, 31.91], [0.08, 2.56, 30.18], [-4.21, 5.77, 28.5], [0.09, 2.55, 26.76], [-4.31, 5.72, 24.87], [0.28, 2.82, 22.36], [-4.22, 5.65, 21.66], [-2.07, 6.85, 33.41], [-0.99, 4.7, 31.91], [-2.06, 6.85, 30.18], [-0.99, 4.7, 28.5], [-2.06, 6.85, 26.76], [-0.91, 4.64, 24.87], [-2.22, 6.87, 23.39], [-1.25, 5.02, 21.53], [-3.14, 3.63, 33.41], [3.3, 6.85, 31.91], [-3.13, 3.63, 30.18], [3.3, 6.85, 28.5], [-3.13, 3.63, 26.76], [3.46, 6.71, 24.65], [-3.0, 3.47, 23.19], [2.7, 7.86, 20.09]], "largest_force_eV_per_A": 0.021}, "notes_on_the_results": {"warnings": ["The joined cell has rearranged, moving an atom of Li in LiTl by 2.1 Å, and another search could end elsewhere.", "In the joined cell, through much of the slab of LiTl, some distances between neighbours have changed by about 0.4 Å beyond any strain, so it may no longer have the structure that is named."]}, "run_times": ["structure search with the learned potential PET-MAD and D3 (82 atoms): 183 s on 16 vCPUs (AMD EPYC).", "r²SCAN+rVV10 relaxation of a slab in our DFT code, 7 runs (40 to 82 atoms): 50 to 210 s each on 16 vCPUs (AMD EPYC).", "r²SCAN+rVV10 single point of a slab in our DFT code, 7 runs (40 to 82 atoms): 29 to 101 s each on 16 vCPUs (AMD EPYC, Intel Xeon)."]}